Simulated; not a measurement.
{"formula": "CaMg14CoO16", "space_group": "P4/mmm", "property": "relaxed structure and formation energy", "method": {"name": "r²SCAN+U (U = 2.3 eV on Co)", "program": "dft", "known_error": "On oxides and halides with a U in our tests, it missed measured formation enthalpies by 0.03 eV per atom and volumes by 1% on average. Its competing phases and elements may have used any of our builds. Put on one zero, their energies agreed within 0.13 meV per atom in nine of ten, but about one magnetic run in fifty ended in another state."}, "notes": ["A learned potential took the relaxation's first steps, and DFT finished it. No distortion of lower symmetry was looked for, except any that an order of spins or orbitals brings, so the crystal may be unstable against one.", "The hull is built from a list of measured and predicted phases of these elements, in the same method. Most of those were relaxed by a learned potential and then loosely by DFT, which in a few left the potential's cell as it was.", "The energies of the metals with a U, and of O₂, F₂ and Cl₂, each have a shift that is fitted to measured formation enthalpies.", "A label such as Mg1 counts that element's sites, in the structure's order.", "The formation energy is relative to fcc Ca, hcp Mg, Co's fitted energy and O₂'s fitted energy.", "Our list of phases has no other structure of this formula, so none was compared.", "The relaxed crystal is itself among the listed phases, one from the Materials Project.", "In our tests on oxides, the gap in r²SCAN with a U missed measured ones by 0.5 eV on average, and was about as often too wide as too narrow.", "r²SCAN+U can choose the wrong magnetic order, or give one to a crystal that really has none."], "caution": "Some of these results are doubtful; see the notes after them.", "values": {"formation_energy_eV_per_atom": -2.913, "energy_above_hull_meV_per_atom": 37, "band_gap_eV": 3.56, "density_g_per_cm3": 3.74, "volume_Å3_per_atom": 9.64, "magnetic_order": "antiferromagnetic", "kind_of_order_is_decided_in_this_method": true, "net_moment_μB_per_formula_unit": 0.0, "dimensions_of_bonding": 3, "is_polar": false, "nearest_neighbours_Å": {"Mg–O": 2.01, "Co–O": 2.13, "Ca–O": 2.14}, "neighbours": {"Ca": "6 O (2 at 2.14 and 4 at 2.24 Å) [CaO₆ octahedron]", "Mg1": "6 O (2 at 2.01, 2 at 2.12 and 2 at 2.14 Å) [MgO₆ octahedron]", "Mg2, Mg3 and Mg4": "6 O at 2.07 to 2.18 Å [MgO₆ octahedron, angles 87 to 95°]", "Co": "6 O (4 at 2.13 and 2 at 2.14 Å) [CoO₆ octahedron]", "O1": "2 Ca at 2.14 Å and 4 Mg at 2.18 Å", "O2": "4 Mg at 2.12 Å and 2 Co at 2.14 Å", "O3 and O4": "6 Mg at 2.07 to 2.14 Å", "O5": "5 Mg (1 at 2.01, 2 at 2.14 and 2 at 2.16 Å) and 1 Ca at 2.24 Å", "O6": "5 Mg (2 at 2.10, 1 at 2.12 and 2 at 2.14 Å) and 1 Co at 2.13 Å"}, "shortest_distances_of_other_pairs_Å": {"Mg–Co": 2.96, "Mg–Mg": 2.97, "Ca–Mg": 3.05}, "lowest_mixture_of_other_formulas": [{"formula": "MgO", "space_group": "Fm-3m", "share_of_atoms": 0.688, "formation_energy_eV_per_atom": -3.047, "structure_is_from": "the Materials Project"}, {"formula": "Mg3CoO4", "space_group": "Pm-3m", "share_of_atoms": 0.25, "formation_energy_eV_per_atom": -2.597, "structure_is_from": "the Materials Project"}, {"formula": "CaO", "space_group": "Fm-3m", "share_of_atoms": 0.062, "formation_energy_eV_per_atom": -3.293, "structure_is_from": "the Materials Project"}], "energy_above_that_mixture_meV_per_atom": 37}, "structure": {"cell": {"a": 8.498, "c": 4.273}, "sites": [["Ca", "1a", 0, 0, 0], ["Mg", "2f", 0, 0.5, 0], ["Mg", "4j", 0.2535, 0.2535, 0], ["Mg", "4m", 0.256, 0, 0.5], ["Mg", "4o", 0.2509, 0.5, 0.5], ["Co", "1c", 0.5, 0.5, 0], ["O", "1b", 0, 0, 0.5], ["O", "1d", 0.5, 0.5, 0.5], ["O", "2e", 0, 0.5, 0.5], ["O", "4k", 0.2505, 0.2505, 0.5], ["O", "4l", 0.2636, 0, 0], ["O", "4n", 0.2496, 0.5, 0]], "relaxed_in": "r²SCAN+U (U = 2.3 eV on Co)", "before_relaxation": {"source": "a calculated one from the Materials Project", "space_group": "P4/mmm", "cell": {"a": 8.584, "c": 4.338}, "sites": [["Ca", "1a", 0, 0, 0], ["Mg", "2f", 0, 0.5, 0], ["Mg", "4j", 0.253, 0.253, 0], ["Mg", "4m", 0.2559, 0, 0.5], ["Mg", "4o", 0.2525, 0.5, 0.5], ["Co", "1c", 0.5, 0.5, 0], ["O", "1b", 0, 0, 0.5], ["O", "1d", 0.5, 0.5, 0.5], ["O", "2e", 0, 0.5, 0.5], ["O", "4k", 0.2498, 0.2498, 0.5], ["O", "4l", 0.2635, 0, 0], ["O", "4n", 0.2511, 0.5, 0]]}}, "notes_on_the_results": {"notes": ["Through its 6 O, Ca shares edges with 12 Mg, and corners with 2 Ca (Ca–O–Ca 180°) and 4 Mg. Through its 6 O, each Mg shares edges with 0 to 2 Ca, 10 to 12 Mg and 0 to 2 Co, and corners with 0 to 2 Ca, 2 to 6 Mg (Mg–O–Mg 175 to 180°) and 0 to 2 Co. Through its 6 O, Co shares edges with 12 Mg, and corners with 4 Mg and 2 Co (Co–O–Co 180°).", "Occupations of the d shells' natural orbitals, out of 1 for each spin, with U = 2.3 eV on Co: Co, majority 1.00 × 4, 0.99 and minority 0.99 × 2, 0.13 × 2, 0.05.", "The electrons with a U may settle in several states, and this is the lowest that a search found in this cell. The orbitals with a U have less symmetry than the starting structure, and the atoms were free to follow.", "Whether the band gap is direct is left open, since the calculated cell, of 64 atoms, is nearly 32 copies of a smaller one, whose bands it folds together."]}, "run_times": {"relaxation_and_ground_state": ["The learned potential PET-OMat, first guess at the structure, which DFT may not use (32 atoms): 10 s on 4 vCPUs (AMD EPYC).", "r²SCAN+U single point (32 atoms, 32 k-points, spin-polarised): 83 s on 4 vCPUs (Intel Xeon).", "r²SCAN+U search for the lowest filling of the orbitals, 2 runs (spin-polarised, light settings): 27 s (64 atoms, 4 k-points) and 4.7 min (32 atoms, 8 k-points) on 4 vCPUs.", "r²SCAN+U single point, 8 runs (32 atoms): from 19 s (24 k-points, light settings) to 64 s (32 k-points, spin-polarised) on 4 vCPUs, summing to 5.7 min.", "r²SCAN+U single point, 8 runs (spin-polarised): from 9 s to 19 s (both of those: 64 atoms, 12 k-points, light settings) on 16 vCPUs, summing to 99 s.", "r²SCAN+U relaxation, 4 runs (spin-polarised): from 13 s (32 atoms, 32 k-points, 5 steps) to 50 s (64 atoms, 54 k-points, 4 steps) on 16 vCPUs (AMD EPYC), summing to 1.9 min.", "r²SCAN+U single point with band energies, 2 runs (64 atoms, 54 k-points, spin-polarised): 2.2 min (bands at 57 k-points) and 2.5 min (bands at 48 k-points) on 16 vCPUs (Intel Xeon).", "Together these used 3.0 vCPU-hours."]}}